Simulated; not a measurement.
{"formula": "Sn3BiAs4", "space_group": "Cmmm", "property": "surface energy and work function", "of": {"face": "(2 0 1)", "termination": "Sn3BiAs4, with Sn3BiAs4 at 2.90 Å beneath it as cut"}, "method": {"name": "r²SCAN+rVV10 on a slab", "program": "dft", "known_error": "In our r²SCAN tests, work functions were 0.2 eV too low on average and up to 0.7 (37 faces of 16 crystals), and five elements' mean surface energies within 21% of measurement; compounds' are untested."}, "notes": ["The surface stress is rough: in our test on one face of a metal, it went from 0.8 to 1.9 N/m with the mesh and the thickness.", "The cut breaks 9.0 Sn–As (2.84 to 2.90 Å) and 3.0 Bi–As (2.95 Å) bonds per nm², for the two new faces together.", "The slab is bare and stoichiometric. A learned potential (PET-OMat) chose its cut and starting positions, from which r²SCAN+rVV10 relaxed it. A reconstruction may have been missed, and no other thickness was tried.", "The values leave out spin–orbit coupling."], "structure": {"cell": {"a": 8.199, "b": 11.564, "c": 4.089}, "sites": [["Sn", "2a", 0, 0, 0], ["Sn", "4f", 0.25, 0.25, 0.5], ["Bi", "2b", 0.5, 0, 0], ["As", "4h", 0.241, 0, 0.5], ["As", "4i", 0, 0.2458, 0]], "relaxed_in": "r²SCAN+rVV10", "starting_structure": "a calculated one from the Alexandria database", "slab": {"atoms": 32, "thickness_A": 11.6, "surface_cell": {"a": 8.18, "b": 8.18, "gamma": 89.9}}}, "values": {"surface_energy_J_per_m2": 0.5, "work_function_eV": 4.55, "tensile_surface_stress_averaged_over_directions_N_per_m": 1.2, "outer_atoms_move_out_from_slab_middle_A": {"As": {"least": 0.14, "greatest": 0.26}, "Sn": -0.17, "Bi": -0.04}}, "ground_state": {"method": "r²SCAN+rVV10", "program": "dft", "energy_above_hull_meV_per_atom": 29, "magnetic_order": "none"}, "run_times": {"this_property": ["The learned potential PET-OMat, first guess at the structure, which DFT may not use (8 atoms): 10 s on 4 vCPUs (AMD EPYC).", "The learned potential PET-OMat, screening and relaxations of candidate slabs, 3 runs (at most 112 atoms): from 33 s (1 face) to 2.9 min (13 faces) on 16 vCPUs (AMD EPYC), summing to 4.1 min.", "r²SCAN+rVV10 relaxation in a fixed cell, 4 runs (cell with vacuum): from 74 s (16 atoms, 54 k-points, 9 steps) to 2.6 min (32 atoms, 30 k-points, 5 steps) on 16 vCPUs (Intel Xeon), summing to 6.7 min.", "r²SCAN+rVV10 single point, 8 runs: from 29 s (8 atoms, 1,120 k-points) to 1.8 min (24 atoms, 98 k-points, cell with vacuum) on 16 vCPUs, summing to 8.0 min.", "Together these used 5.0 vCPU-hours.", "These runs were for 4 cuts of its faces together."]}}